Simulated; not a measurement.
{"formula": "DyAl", "space_group": "Pm-3m", "property": "orbital make-up of the electronic states", "method": {"name": "r²SCAN, with Löwdin's projections of the states", "program": "our DFT code", "known_error": "In our tests on 61 crystals, our DFT code and VASP agreed within 0.05 eV on a centre and 1 point on a share nine times in ten, but another choice of orbitals often changes a share by 10 to 60% of itself, and typically moves a centre by 0.1 eV, or by 0.3 for an early metal's d and 0.7 for a metal's p."}, "notes": ["Our DFT code projects the states on free atoms' orbitals, made orthogonal by Löwdin's method, and our own script averages over energy, so counts and shares are approximate.", "A shell's centre is the mean energy of the middle 80% of its filled states, over all its element's atoms, and its marks are the means around their 10% and 90% points. Its count includes its share of the bonds, so a formally empty shell has one too.", "Energies are from the Fermi level, and states are counted down to −17 eV. A shell may have gaps between its marks, so its centre is a mean and needn't be a level. Weight in a distant band can pull a mark far out, and the centre too.", "Densities of states are of both spins, and are converged to about 5%, except beside narrow peaks and in dips. Those at the Fermi level are averaged over about 0.1 eV, so beside a steep edge they take in its tail.", "The rest of the states lies in shells that aren't named, such as most elements' outer s, or in no orbital, as between the atoms. Most metals' empty p shells aren't projected on, so their neighbours' counts and shares take in part of that weight.", "The d shell of Dy is wide enough to take in part of the neighbours' states, so its weight in the filled states and at the Fermi level can be too high.", "The remaining notes are on the crystal's structure and ground state.", "A real form can lie above another if it is made at high pressure or temperature. DFT can also misrank two forms, as r²SCAN puts rutile above anatase, and hcp Co above bcc.", "Dy is calculated as trivalent, with its 4f electrons held in the core, so their moment and levels are left out. Its PAW file is pslibrary's, regenerated with an added f projector that was set by agreement with VASP."], "structure": {"cell": {"a": 3.583}, "sites": [["Dy", "1a", 0, 0, 0], ["Al", "1b", 0.5, 0.5, 0.5]], "relaxed_in": "r²SCAN", "starting_structure": "a calculated one from the Materials Project"}, "values": {"filled_shells": {"Dy 5d": {"electrons_per_atom": 2.3, "centre_eV": -2.25, "lower_mark_eV": -5.3, "upper_mark_eV": -0.5}, "Al 3p": {"electrons_per_atom": 2.1, "centre_eV": -2.32, "lower_mark_eV": -5.2, "upper_mark_eV": -0.9}}, "states_at_the_fermi_level_per_eV_per_atom": 0.31, "mean_states_per_eV_per_atom_in_ranges_from_the_fermi_level": {"−1.5 to 0 eV": 0.54, "−0.3 to 0 eV": 0.3, "0 to 0.3 eV": 0.34, "0 to 1.5 eV": 0.88}, "shares_at_the_fermi_level_percent": {"Dy 5d": 65, "Al 3p": 20, "the rest": 15}, "states_at_the_fermi_level_per_eV_per_atom_of_its_element": {"Dy 5d": 0.4, "Al 3p": 0.13}}, "ground_state": {"method": "r²SCAN", "program": "our DFT code", "energy_above_hull_meV_per_atom": 37, "magnetic_order_without_4f_moments": "none"}, "notes_on_the_results": {"notes": ["Within 1.5 eV of the Fermi level the density of states, per eV and atom and averaged over about 0.1 eV, is highest (1.38) at +0.95 eV. Within 1.5 eV of the Fermi level it is lowest (0.29) at −0.05 eV.", "The remaining notes are on the crystal's structure and ground state.", "The crystal lies 37 meV per atom above another structure of this formula, one from the Materials Project in space group Pbcm."]}, "run_times": {"this_property": ["Our DFT code, r²SCAN single point with density of states (2 atoms, 10×10×10 k-mesh, 18×18×18 k-mesh for the density of states): 5 s on 4 vCPUs (AMD EPYC)."]}}